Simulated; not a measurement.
{"step": "CH2NC* → CH2* + CN*", "face": "IrAl(110)", "about": "Part of a network of reactions for the thermal atomic layer deposition of IrAl on itself. The slab was cut from the crystal at rev-vdW-DF2's lattice (a = 3.006 Å), and is 6.5 Å thick, with its lowest 50% of atoms held and Al and Ir outermost. In rev-vdW-DF2 it had the lowest surface energy, by only 1 to 3%, of 8 endings of 5 low-index faces that aren't polar, each in its smallest cell, at chemical potentials midway between those of the film's equilibria with its two neighbouring solids. In rev-vdW-DF2's tests of this slab with Cl, CO and an adatom, a finer k-mesh than the energies' moved an energy of adsorption by up to 0.04 eV (2.2%), a wider cell (where the site was the same) by 0.02 eV (1.0%), and more held layers by 0.08 eV (4.1%), where the percentages are of those energies' mean size.", "method": "Plane-wave PAW DFT in our DFT code. rev-vdW-DF2 made the structures and vibrations, from starts that learned potentials proposed, and r²SCAN+rVV10, optB88-vdW and RPBE are single points on those structures. optB88-vdW is close kin to rev-vdW-DF2, so their agreement shows little, and RPBE has no dispersion, so it binds large fragments too weakly. A star marks what is adsorbed. Each fragment is alone in its cell on a clean face, where a film that grows is crowded and rough. Energies are electronic, with no zero-point energy unless they say so. The slab is Al32Ir32, with its lowest 32 atoms held, in a cell of 1.02 nm² by 22.5 Å, with a dipole correction. Its k-mesh is 2×2 shifted for structures and 3×3 for energies, which are extrapolated from a Gaussian smearing of 0.2 eV. Each energy had a search for lower electronic states. rev-vdW-DF2's also tested for a magnet, and the other methods have spin only where it found one. Wavenumbers are with the slab held still, so by the reduced mass the stretch of a bond to one of its atoms is too low, by up to about half where that atom is much the lighter. Reactants and products are each at their lowest found, and apart, from runs that aren't among those timed here. Atoms count as bonded within 1.22 times the sum of their covalent radii plus 0.1 Å, and hollows of different stacking aren't told apart.", "search": "The learned potential PET-MAD began 18 scans and 40 guesses with the bonds half made, and refined the lowest, which it also tried at 24 other places. Another learned potential climbed from 32 copies of the lowest tops. DFT tried 2 of the lowest paths, and a lower one may exist. Moves between sites and conformers are taken to be faster than the step. One calculator jumped between all these structures, which is the likely cause of any warning on its trajectory's energy.", "known_errors": ["Against 15 barriers of small molecules on Ru, Rh, Ir and NiAl, derived from measurements (three are those of functionals that match molecular beams, one of them RPBE), the mean absolute error was 0.41 eV (46% of the mean size) in rev-vdW-DF2, 0.50 (55%) in r²SCAN+rVV10, 0.35 (39%) in optB88-vdW and 0.16 (18%) in RPBE. On average rev-vdW-DF2 put the 7 from the gas 0.56 eV (77%) too low, the 5 splittings on the surface 0.29 eV (31%) too low and the 3 recombinations 0.28 eV (22%) too high. In rev-vdW-DF2, 29 differences between them of over 0.2 eV (0.87 on average) were 58% off, and 86% had the right sign. So rev-vdW-DF2 missed our pass mark (0.2 eV and 25%, with differences under 50% off and 85% right in sign). RPBE met it. Trends between faces are barely tested. No measured case had a halogen, a precursor or a large ligand, or was on Mo or a silicide.", "A random 162 steps were searched again on PET-MAD alone, about three times as hard and from another seed. In rev-vdW-DF2 its top was over 0.1 eV lower (about 14% of a typical barrier) in 24, and that much higher in 11. Only 10 of the lower ones were converged saddles that lead to the products, and those were at most 0.5 eV lower.", "As a test of the program alone, VASP made r²SCAN+rVV10 single points on the same structures for 1099 steps of smaller fragments without spin. Its barriers differed from our DFT code's by a mean 0.004 eV (0.6% of their mean size), and by at most 0.03."], "outcome": "The top is a saddle that was converged on DFT's forces, with a negative curvature along its mode. DFT relaxations from its two sides gave the structures before and after it. Those could stop at 0.05 eV/Å, so either may be a shelf and no true minimum.", "top_above_the_reactants_eV": {"rev-vdW-DF2": 0.46, "r²SCAN+rVV10": 0.44, "optB88-vdW": 0.41, "RPBE": 0.4, "range": "0.06 eV, 14% of their mean size (0.05 eV without RPBE)"}, "reaction_energy_eV": {"rev-vdW-DF2": 0.1, "r²SCAN+rVV10": 0.04, "optB88-vdW": 0.07, "RPBE": 0.06, "range": "0.06 eV, of values near zero (0.06 eV without RPBE)", "signs": "agree"}, "rates": {"about": "By transition-state theory, at kT/h over the highest in free energy of the top and the two sides, with no tunnelling, diffusion or count of equivalent paths. Where two fragments meet, a constant is per site, and is to be multiplied by both coverages. The adsorbate's atoms vibrate harmonically on a rigid slab, with imaginary modes and those under 50 cm⁻¹ raised to that, which understates the entropy of what is loosely bound.", "°C": [200, 300, 400], "forward": {"rev-vdW-DF2_zero_point_change_to_the_top_eV": -0.06, "rev-vdW-DF2_prefactor_over_the_top_at_300_°C_per_s": "1.4e+13", "log10_rate_constant_per_s": {"rev-vdW-DF2": [8.9, 9.7, 10.2], "r²SCAN+rVV10": [9.0, 9.8, 10.3], "optB88-vdW": [9.4, 10.1, 10.6], "RPBE": [9.5, 10.2, 10.7], "range": [0.6, 0.5, 0.5], "range_without_RPBE": [0.5, 0.4, 0.4]}}, "backward": {"rev-vdW-DF2_zero_point_change_to_the_top_eV": 0.03, "rev-vdW-DF2_prefactor_over_the_top_at_300_°C_per_s": "9.7e+12", "log10_rate_constant_per_s": {"rev-vdW-DF2": [8.9, 9.6, 10.1], "r²SCAN+rVV10": [8.4, 9.2, 9.8], "optB88-vdW": [9.1, 9.8, 10.3], "RPBE": [9.1, 9.8, 10.3], "range": [0.7, 0.6, 0.5], "range_without_RPBE": [0.7, 0.6, 0.5]}}}, "in_rev-vdW-DF2": {"apart": {"CH2NC*": "C to 2 Al and 1 Ir; C to 1 Ir", "CH2*": "C to 1 Al and 2 Ir; H to 1 Al", "CN*": "C to 1 Al and 1 Ir; N to 1 Al"}, "along_the_path": {"before": {"eV_against_the_top_on_the_structures_mesh": -0.49, "parting_N2–C3_Å": 1.46, "bonded": "C to 2 Al and 1 Ir; C to 1 Ir"}, "top": {"eV_against_the_top_on_the_structures_mesh": 0.0, "parting_N2–C3_Å": 2.04, "bonded": "C to 1 Ir (×2)"}, "after": {"eV_against_the_top_on_the_structures_mesh": -0.15, "parting_N2–C3_Å": 2.8, "bonded": "C to 1 Ir (×2)"}}, "at_the_top": {"bonds_to_the_slab_Å": {"C1–Ir(s)": [1.95], "C3–Ir(s)": [2.0]}, "own_bonds_Å": {"C1–N2": 1.19, "C3–H4": 1.09, "C3–H5": 1.09}, "bader_charge_e": -0.65, "bader_charges_e": {"C1": 0.52, "N2": -1.19, "C3": -0.11, "H4": 0.07, "H5": 0.07}, "work_function_eV": {"clean": 5.22, "with_it": 5.25}, "d_band_centre_of_the_bonded_atoms_when_clean_eV": -1.69, "largest_move_of_a_slab_atom_Å": 0.16, "wavenumbers_cm-1": "315i 65 186 191 387 433 447 560 695 865 1013 1356 1913 3008 3095", "structure_Å": "C1 0.00 0.00 1.53; N2 0.68 -0.50 2.37; C3 2.31 -1.62 1.85; H4 1.89 -2.44 2.45; H5 2.93 -0.95 2.45; Ir(s) -0.82 0.59 -0.14; Ir(s) 2.65 -1.86 -0.10"}}, "run_times": ["a search for a fragment's poses with the learned potential PET-MAD (69 atoms): 262 s on 16 vCPUs (AMD EPYC).", "a search for a step's saddles with the learned potential PET-MAD (69 atoms): 401 s on 16 vCPUs (AMD EPYC).", "rev-vdW-DF2 search for a saddle and its ends in our DFT code, with the learned potential PET-MAD choosing the steps (69 atoms): 293 s on 16 vCPUs (AMD EPYC).", "rev-vdW-DF2 relaxation of a slab in our DFT code (64 atoms): 18 s on 16 vCPUs (AMD EPYC).", "rev-vdW-DF2 single point on a slab in our DFT code, with a search for lower electronic states, 3 runs (64 to 69 atoms): 18 to 242 s each on 16 vCPUs (AMD EPYC, Intel Xeon).", "r²SCAN+rVV10 single point on a slab in our DFT code, with a search for lower electronic states, 2 runs (64 to 69 atoms): 67 to 150 s each on 16 vCPUs (AMD EPYC).", "optB88-vdW single point on a slab in our DFT code, with a search for lower electronic states, 2 runs (64 to 69 atoms): 24 to 53 s each on 16 vCPUs (AMD EPYC, Intel Xeon).", "RPBE single point on a slab in our DFT code, with a search for lower electronic states, 2 runs (64 to 69 atoms): 18 to 22 s each on 16 vCPUs (AMD EPYC).", "searches for saddles and their ends with a learned potential, and not DFT (69 atoms): 6 s on one shared H100.", "rev-vdW-DF2 force constants of an adsorbate by finite differences in our DFT code (69 atoms): 457 s on 16 vCPUs (AMD EPYC)."]}